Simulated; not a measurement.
{"formula": "Y6SbO12", "space_group": "R-3", "property": "phonon spectrum", "method": {"name": "harmonic phonons by finite displacements in r²SCAN", "program": "The DFT code for the forces and phonopy 4.13 for the interpolation, with our own scripts for the force constants and sums", "known_error": "In our tests on crystals that r²SCAN makes magnetic metals, the highest optical frequency at Γ, without any longitudinal shift, was typically 4% from the measured one and at worst 19% (12 crystals), but it gave a stable ferromagnet (hcp Co) a large imaginary mode in two programs."}, "notes": ["The force constants are from frozen waves at 4 distinct wavevectors, on a superlattice that is at least 12 Å across.", "The electrons are smeared by 0.15 eV, which weakens any anomaly that comes from the Fermi surface.", "The sums over the modes are given whether or not the crystal survives to each temperature, and leave out anharmonicity, thermal expansion, the electrons' part and the spins' part.", "The k-points can move a metal's low modes far: in our tests a denser mesh raised one by half in one metal, and made a large imaginary one real in another.", "The spectrum is that of this magnetic state, and weak moments that the real metal lacks could hide an instability.", "An instability that the Fermi surface causes between the calculated wavevectors could be missed, as could a weak one to a uniform strain.", "The Debye temperature is that of a Debye spectrum with the same mean frequency, and can lie far from the usual one, which rests on the sound waves.", "The dispersion's lines are in the reciprocal axes of the conventional cell, and run from Γ up to the wave that doubles the primitive cell. A point with * is interpolated, which is least sure for the lowest branches, and can make a real mode imaginary.", "Wavevectors q are in the reciprocal axes of the conventional cell. After ≡ comes the shortest equivalent one.", "The values leave out spin–orbit coupling.", "The remaining notes are on the crystal's structure and ground state.", "r²SCAN can give a metal moments that are too large, or that the real one lacks, and can choose the wrong order."], "caution": "Some of these results are doubtful; see the notes after them.", "values": {"has_imaginary_modes": false, "highest_frequency_cm-1": 690, "optical_frequencies_at_gamma_cm-1": [125, 125, 138, 140, 140, 152, 155, 155, 163, 166, 166, 195, 201, 204, 204, 204, 204, 235, 246, 246, 270, 276, 276, 291, 327, 327, 330, 336, 343, 343, 350, 350, 353, 353, 392, 400, 406, 406, 416, 416, 416, 433, 481, 486, 510, 510, 531, 531, 568, 596, 596, 610, 610, 690], "frequencies_at_zone_boundary_cm-1": {"q = (1/2, 0, 1/2)": [69, 81, 91, 104, 114, 123, 126, 130, 146, 151, 156, 163, 166, 175, 180, 182, 202, 212, 217, 222, 228, 232, 254, 268, 274, 292, 312, 315, 319, 320, 327, 328, 337, 358, 358, 368, 377, 381, 389, 400, 402, 409, 420, 441, 444, 447, 465, 500, 534, 538, 549, 562, 562, 590, 610, 638, 688], "q = (0, 1/2, 1) ≡ (1/2, 1/2, 0)": [76, 83, 93, 99, 107, 121, 129, 132, 145, 153, 154, 171, 176, 181, 186, 189, 190, 204, 212, 217, 222, 233, 249, 263, 283, 295, 306, 307, 312, 320, 321, 329, 337, 355, 357, 361, 371, 383, 388, 390, 411, 415, 423, 436, 446, 457, 467, 502, 516, 519, 535, 573, 579, 585, 626, 644, 686], "q = (0, 0, 3/2) ≡ (0, 1, 1/2)": [87, 87, 112, 112, 121, 138, 141, 141, 143, 143, 146, 151, 156, 156, 188, 188, 201, 201, 203, 208, 231, 234, 234, 244, 280, 280, 300, 300, 307, 317, 330, 330, 343, 356, 356, 359, 381, 381, 392, 403, 403, 418, 418, 420, 444, 478, 500, 500, 521, 522, 522, 555, 555, 584, 648, 648, 683]}, "dispersion_cm-1": {"(ζ, 0, 0)": {"ζ = 0": [0, 0, 0, 125, 125, 138, 140, 140, 152, 155, 155, 163, 166, 166, 195, 201, 204, 204, 204, 204, 235, 246, 246, 270, 276, 276, 291, 327, 327, 330, 336, 343, 343, 350, 350, 353, 353, 392, 401, 406, 406, 416, 416, 417, 433, 481, 486, 510, 510, 531, 531, 568, 596, 596, 610, 610, 690], "ζ = 3/4*": [74, 89, 95, 100, 115, 123, 130, 135, 145, 148, 159, 164, 169, 169, 187, 196, 199, 204, 210, 212, 227, 239, 243, 251, 288, 295, 304, 307, 313, 318, 323, 330, 341, 352, 360, 361, 371, 378, 388, 398, 402, 415, 425, 432, 443, 461, 482, 494, 510, 522, 533, 574, 580, 583, 633, 639, 686], "ζ = 3/2": [76, 83, 93, 99, 107, 121, 129, 132, 145, 153, 154, 171, 176, 181, 186, 189, 190, 204, 212, 217, 222, 233, 249, 263, 283, 295, 306, 307, 312, 320, 321, 329, 337, 355, 357, 361, 371, 383, 388, 390, 411, 415, 423, 436, 446, 457, 467, 502, 516, 519, 535, 573, 579, 585, 626, 644, 686]}, "(ζ, ζ, 0)": {"ζ = 0": [0, 0, 0, 125, 125, 138, 140, 140, 152, 155, 155, 163, 166, 166, 195, 201, 204, 204, 204, 204, 235, 246, 246, 270, 276, 276, 291, 327, 327, 330, 336, 343, 343, 350, 350, 353, 353, 392, 401, 406, 406, 416, 416, 417, 433, 481, 486, 510, 510, 531, 531, 568, 596, 596, 610, 610, 690], "ζ = 1/3*": [60, 68, 102, 109, 117, 126, 130, 134, 143, 153, 157, 161, 170, 174, 180, 189, 202, 206, 209, 217, 223, 239, 251, 260, 281, 294, 300, 309, 315, 321, 325, 330, 337, 350, 366, 368, 374, 379, 388, 392, 410, 413, 421, 439, 444, 454, 471, 494, 514, 529, 537, 572, 580, 588, 624, 636, 687], "ζ = 1/2": [76, 83, 93, 99, 107, 121, 129, 132, 145, 153, 154, 171, 176, 181, 186, 189, 190, 204, 212, 217, 222, 233, 249, 263, 283, 295, 306, 307, 312, 320, 321, 329, 337, 355, 357, 361, 371, 383, 388, 390, 411, 415, 423, 436, 446, 457, 467, 502, 516, 519, 535, 573, 579, 585, 626, 644, 686]}, "(0, 0, ζ)": {"ζ = 0": [0, 0, 0, 125, 125, 138, 140, 140, 152, 155, 155, 163, 166, 166, 195, 201, 204, 204, 204, 204, 235, 246, 246, 270, 276, 276, 291, 327, 327, 330, 336, 343, 343, 350, 350, 353, 353, 392, 401, 406, 406, 416, 416, 417, 433, 481, 486, 510, 510, 531, 531, 568, 596, 596, 610, 610, 690], "ζ = 3/4*": [65, 65, 105, 111, 111, 122, 122, 123, 152, 152, 160, 169, 176, 177, 177, 196, 199, 199, 211, 211, 241, 247, 247, 249, 290, 290, 311, 311, 314, 320, 320, 342, 348, 350, 350, 362, 369, 376, 376, 397, 397, 419, 430, 430, 446, 472, 472, 488, 511, 539, 539, 567, 580, 580, 630, 630, 688], "ζ = 3/2": [87, 87, 112, 112, 121, 138, 141, 141, 143, 143, 146, 151, 156, 156, 188, 188, 201, 201, 203, 208, 231, 234, 234, 244, 280, 280, 300, 300, 307, 317, 330, 330, 343, 356, 356, 359, 381, 381, 392, 403, 403, 418, 418, 420, 444, 478, 500, 500, 521, 522, 522, 555, 555, 584, 648, 648, 683]}}, "density_of_states": {"bin_width_cm-1": 40, "percent_of_modes": [0, 2, 6, 11, 9, 9, 5, 8, 9, 9, 7, 4, 4, 4, 5, 3, 1, 2]}, "mean_frequency_cm-1": 320, "mean_frequency_by_element_cm-1": {"Y": 172, "Sb": 236, "O": 400}, "debye_temperature_of_the_mean_frequency_K": 613, "widest_gap_cm-1": 35, "branch_groups": [{"branches": 54, "range_cm-1": [0, 596], "kinetic_energy_percent": {"O": 61, "Y": 33}}, {"branches": 2, "range_cm-1": [610, 648], "kinetic_energy_percent": {"O": 95}}, {"branches": 1, "range_cm-1": [683, 690], "kinetic_energy_percent": {"O": 99}}], "zero_point_energy_meV_per_atom": 59.5, "vibrational_free_energy_meV_per_atom": {"50 K": 59, "100 K": 58, "200 K": 49, "298 K": 31, "600 K": -59, "1000 K": -236}, "vibrational_entropy_J_per_K_mol_atoms": {"50 K": 1.1, "100 K": 4.7, "200 K": 13.2, "298 K": 20.5, "600 K": 36.0, "1000 K": 48.3}, "isochoric_heat_capacity_J_per_K_mol_atoms": {"50 K": 2.7, "100 K": 8.3, "200 K": 16.3, "298 K": 20.1, "600 K": 23.5, "1000 K": 24.4}, "isochoric_specific_heat_at_298_K_J_per_g_K": 0.45, "mean_on_site_force_constant_N_per_m": {"Y": 185, "Sb": 530, "O": 168}, "rms_displacement_along_one_axis_at_298_K_Å": {"Y": 0.073, "Sb": 0.057, "O": 0.081}, "rms_displacement_along_one_axis_at_0_K_Å": {"Y": 0.036, "Sb": 0.028, "O": 0.056}, "rms_displacement_by_axis_at_298_K_Å": {"Y": {"c": 0.068, "perpendicular to c": 0.075}, "Sb": {"c": 0.056, "perpendicular to c": 0.057}, "O": {"c": 0.08, "perpendicular to c": 0.082}}}, "structure": {"cell": {"a": 9.8, "c": 9.296}, "sites": [["Y", "18f", 0.0485, 0.259, 0.6501], ["Sb", "3a", 0, 0, 0], ["O", "18f", 0.0359, 0.2234, 0.4009], ["O", "18f", 0.0418, 0.1926, 0.8895]], "relaxed_in": "r²SCAN", "starting_structure": "a calculated one from the Alexandria database"}, "ground_state": {"method": "r²SCAN", "program": "dft", "energy_above_hull_meV_per_atom": 27, "magnetic_order": "ferromagnetic"}, "notes_on_the_results": {"notes": ["The zone's boundary is listed only where a wave doubles the cell. The softest mode there has 69% of its kinetic energy on Y, 17% on O and 14% on Sb, and moves the atoms mostly perpendicular to c. Y moves furthest.", "It's calculated as a metal, without LO–TO splitting, so if the real crystal has a gap, the top of each band of modes may be too low.", "The forces are those of its calculated ferromagnetic order at 0 K.", "The remaining notes are on the crystal's structure and ground state.", "The ground state's Fermi level lies about 0.1 eV below a gap of about 4.3 eV, with 1 hole between them for every 19 atoms. The crystal's carriers and moments are those of holes in its anions' p bands. A functional without exact exchange spreads such holes too far, and so can a hybrid on the same symmetric structure. A real crystal would probably trap them, on single anions or in bonds between two, and not be a magnetic metal."]}, "run_times": {"this_property": ["r²SCAN single point, 92 runs (spin-polarised): from 17 s (19 atoms, 160 k-points) to 1.7 min (38 atoms, 80 k-points) on 16 vCPUs (AMD EPYC), summing to 1.8 h.", "phonopy, phonon spectrum and thermal properties from given force constants (19 atoms): 2 s on 4 vCPUs (AMD EPYC).", "phonopy, phonon density of states from given force constants (19 atoms): 2 s on 4 vCPUs (AMD EPYC).", "phonopy, phonon dispersion from given force constants (19 atoms): 1 s on 4 vCPUs (AMD EPYC).", "Together these used 29 vCPU-hours."]}}